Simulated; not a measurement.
{"formula": "Ba2LaBiO6", "space_group": "C2/m", "property": "shifts of the vibrations at Γ with pressure", "method": {"name": "harmonic modes at Γ, from force constants by perturbation theory in r²SCAN, in cells with 2% less and more volume, with the shape and atoms relaxed", "program": "The DFT code, with our own scripts for the modes and their slopes", "known_error": "In our tests on 14 insulators without moments, half of 62 measured slopes, all under 10 cm⁻¹ per GPa, were met within 0.4, and nine in ten within 1.1."}, "notes": ["A Grüneisen parameter is −d ln ν/d ln V, and a slope is that times the frequency over the bulk modulus, both at zero pressure and 0 K.", "In our tests, two codes' Grüneisen parameters differed by up to 0.15 for lines above 170 cm⁻¹, and mostly by up to 0.4 for those from 90 to 150, and none under 90 was compared. For a line near 90 cm⁻¹ that pressure softens fast, they were −5.9 and −4.4.", "Polar modes are taken at their transverse frequencies.", "The cell's angles change too, so the axes' changes needn't add up to the volume's.", "Wavevectors q are in the reciprocal axes of the conventional cell.", "The vibrations are calculated without spin–orbit coupling, which can shift them with such heavy atoms.", "The remaining notes are on the crystal's structure and ground state.", "The gap in r²SCAN is typically 20 to 30% too narrow, by our tests."], "caution": "Some of these results are doubtful; see the notes after them.", "values": {"highest_mode_slope_cm-1_per_GPa": 7.7, "highest_mode_gruneisen_parameter": 1.37, "least_gruneisen_parameter_of_modes_from_50_cm-1": 0.1, "modes": [{"frequency_cm-1": 56, "symmetry": "Bg", "allowed_in": "Raman", "gruneisen_parameter": 5.5, "slope_cm-1_per_GPa": 2.7, "kinetic_energy_and_motion": "O 76%, Ba 24%"}, {"frequency_cm-1": 67, "symmetry": "Bg", "allowed_in": "Raman", "gruneisen_parameter": 2.0, "slope_cm-1_per_GPa": 1.1, "kinetic_energy_and_motion": "O 75%, Ba 25%"}, {"frequency_cm-1": 83, "symmetry": "Au", "allowed_in": "infrared", "gruneisen_parameter": 4.3, "slope_cm-1_per_GPa": 3.2, "kinetic_energy_and_motion": "Ba 56%, O 23%, Bi 17%"}, {"frequency_cm-1": 95, "symmetry": "Ag", "allowed_in": "Raman", "gruneisen_parameter": 2.8, "slope_cm-1_per_GPa": 2.4, "kinetic_energy_and_motion": "Ba 99%"}, {"frequency_cm-1": 101, "symmetry": "Bu", "allowed_in": "infrared", "gruneisen_parameter": 3.1, "slope_cm-1_per_GPa": 2.8, "kinetic_energy_and_motion": "Ba 60%, Bi 20%"}, {"frequency_cm-1": 104, "symmetry": "Bg", "allowed_in": "Raman", "gruneisen_parameter": 2.1, "slope_cm-1_per_GPa": 1.9, "kinetic_energy_and_motion": "O 51%, Ba 49%"}, {"frequency_cm-1": 105, "symmetry": "Ag", "allowed_in": "Raman", "gruneisen_parameter": 2.9, "slope_cm-1_per_GPa": 2.6, "kinetic_energy_and_motion": "Ba 98%"}, {"frequency_cm-1": 115, "symmetry": "Bu", "allowed_in": "infrared", "gruneisen_parameter": 2.9, "slope_cm-1_per_GPa": 2.9, "kinetic_energy_and_motion": "Ba 61%, Bi 23%"}, {"frequency_cm-1": 161, "symmetry": "Bu", "allowed_in": "infrared", "gruneisen_parameter": 1.1, "slope_cm-1_per_GPa": 1.5, "kinetic_energy_and_motion": "La 68%, O 21%"}, {"frequency_cm-1": 163, "symmetry": "Au", "allowed_in": "infrared", "gruneisen_parameter": 0.1, "slope_cm-1_per_GPa": 0.1, "kinetic_energy_and_motion": "La 58%, O 35%"}, {"frequency_cm-1": 174, "symmetry": "Bu", "allowed_in": "infrared", "gruneisen_parameter": 1.35, "slope_cm-1_per_GPa": 2.0, "kinetic_energy_and_motion": "La 67%, O 17%"}, {"frequency_cm-1": 180, "symmetry": "Au", "allowed_in": "infrared", "gruneisen_parameter": 0.52, "slope_cm-1_per_GPa": 0.8, "kinetic_energy_and_motion": "O 81%"}, {"frequency_cm-1": 198, "symmetry": "Ag", "allowed_in": "Raman", "gruneisen_parameter": 2.31, "slope_cm-1_per_GPa": 4.0, "kinetic_energy_and_motion": "O 98%"}, {"frequency_cm-1": 204, "symmetry": "Au", "allowed_in": "infrared", "gruneisen_parameter": 0.94, "slope_cm-1_per_GPa": 1.7, "kinetic_energy_and_motion": "O 97%"}, {"frequency_cm-1": 244, "symmetry": "Au", "allowed_in": "infrared", "gruneisen_parameter": 0.57, "slope_cm-1_per_GPa": 1.2, "kinetic_energy_and_motion": "O 55%, Bi 40%"}, {"frequency_cm-1": 248, "symmetry": "Bu", "allowed_in": "infrared", "gruneisen_parameter": 1.1, "slope_cm-1_per_GPa": 2.4, "kinetic_energy_and_motion": "O 83%, Bi 15%"}, {"frequency_cm-1": 252, "symmetry": "Bu", "allowed_in": "infrared", "gruneisen_parameter": 0.83, "slope_cm-1_per_GPa": 1.8, "kinetic_energy_and_motion": "O 60%, Bi 35%"}, {"frequency_cm-1": 271, "symmetry": "Bu", "allowed_in": "infrared", "gruneisen_parameter": 1.55, "slope_cm-1_per_GPa": 3.7, "kinetic_energy_and_motion": "O 78%, Bi 18%"}, {"frequency_cm-1": 311, "symmetry": "Bg", "allowed_in": "Raman", "gruneisen_parameter": 0.4, "slope_cm-1_per_GPa": 1.1, "kinetic_energy_and_motion": "O 99%"}, {"frequency_cm-1": 319, "symmetry": "Ag", "allowed_in": "Raman", "gruneisen_parameter": 0.56, "slope_cm-1_per_GPa": 1.6, "kinetic_energy_and_motion": "O 99%"}, {"frequency_cm-1": 332, "symmetry": "Ag", "allowed_in": "Raman", "gruneisen_parameter": 0.86, "slope_cm-1_per_GPa": 2.5, "kinetic_energy_and_motion": "O 100%"}, {"frequency_cm-1": 474, "symmetry": "Ag", "allowed_in": "Raman", "gruneisen_parameter": 2.08, "slope_cm-1_per_GPa": 8.6, "kinetic_energy_and_motion": "O 100%; stretches Bi–O"}, {"frequency_cm-1": 482, "symmetry": "Bg", "allowed_in": "Raman", "gruneisen_parameter": 2.0, "slope_cm-1_per_GPa": 8.5, "kinetic_energy_and_motion": "O 100%; stretches Bi–O"}, {"frequency_cm-1": 497, "symmetry": "Bu", "allowed_in": "infrared", "gruneisen_parameter": 1.98, "slope_cm-1_per_GPa": 8.6, "kinetic_energy_and_motion": "O 96%; stretches Bi–O"}, {"frequency_cm-1": 504, "symmetry": "Au", "allowed_in": "infrared", "gruneisen_parameter": 1.89, "slope_cm-1_per_GPa": 8.3, "kinetic_energy_and_motion": "O 96%; stretches Bi–O"}, {"frequency_cm-1": 516, "symmetry": "Bu", "allowed_in": "infrared", "gruneisen_parameter": 1.88, "slope_cm-1_per_GPa": 8.5, "kinetic_energy_and_motion": "O 96%; stretches Bi–O"}, {"frequency_cm-1": 647, "symmetry": "Ag", "allowed_in": "Raman", "gruneisen_parameter": 1.37, "slope_cm-1_per_GPa": 7.7, "kinetic_energy_and_motion": "O 100%; stretches Bi–O"}], "bulk_modulus_GPa": 114, "percent_change_of_axes_for_1_percent_of_volume": {"a": 0.34, "b": 0.38, "c": 0.25}}, "structure": {"cell": {"a": 10.715, "b": 6.205, "c": 6.27, "beta": 125.11}, "sites": [["Ba", "4i", 0.2475, 0, 0.739], ["La", "2a", 0, 0, 0], ["Bi", "2d", 0, 0.5, 0.5], ["O", "4i", 0.266, 0, 0.1887], ["O", "8j", 0.043, 0.2613, 0.3099]], "relaxed_in": "r²SCAN", "starting_structure": "a calculated one from the Materials Project"}, "ground_state": {"method": "r²SCAN", "program": "dft", "energy_above_hull_meV_per_atom": 0, "magnetic_order": "none"}, "notes_on_the_results": {"notes": ["Its harmonic spectrum, by frozen waves, has a mode of 32i cm⁻¹ at the zone-boundary point q = (1, 0, 0), so the crystal may distort at 0 K, and all of this is for the undistorted structure."]}, "run_times": {"this_property": ["r²SCAN relaxation in a fixed cell, 7 runs (10 atoms, 6×6×6 k-mesh): from 11 s (3 steps) to 18 s (4 steps) on 16 vCPUs (AMD EPYC), summing to 1.7 min.", "r²SCAN DFPT Γ-point phonons with their ground state, 3 runs (10 atoms, 96 k-points): 20 to 23 s each on 16 vCPUs (AMD EPYC), summing to 65 s.", "Together these used 44 vCPU-minutes."]}}